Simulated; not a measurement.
{"step": "CCCCC* → CCCC* + C*", "face": "NbSi₂(10-12)", "about": "Part of a survey of atoms and small clusters of C, B, Si and P, some with N or O, which a precursor or co-reactant might leave in the thermal atomic layer deposition of NbSi2 on itself. The slab was cut from the crystal at rev-vdW-DF2's lattice (a = 4.810, c = 6.607 Å), and is 7.6 Å thick, with its lowest 52% of atoms held and Si outermost. In rev-vdW-DF2 it had the lowest surface energy, by only 1 to 3%, of 24 endings of 6 low-index faces that aren't polar, each in its smallest cell, at chemical potentials midway between those of the film's equilibria with its two neighbouring solids. In rev-vdW-DF2's tests of this slab with Cl, CO and an adatom, a finer k-mesh than the energies' moved an energy of adsorption by up to 0.006 eV (0.5%), a wider cell (where the site was the same) by 0.01 eV (1.0%), and more held layers by 0.03 eV (2.5%), where the percentages are of those energies' mean size.", "method": "Plane-wave PAW DFT in our DFT code. rev-vdW-DF2 made the structures and vibrations, from starts that learned potentials proposed, and r²SCAN+rVV10, optB88-vdW and RPBE are single points on those structures. optB88-vdW is close kin to rev-vdW-DF2, so their agreement shows little, and RPBE has no dispersion, so it binds large fragments too weakly. A star marks what is adsorbed. Each fragment is alone in its cell on a clean face, where a film that grows is crowded and rough. Energies are electronic, with no zero-point energy unless they say so. The slab is Nb27Si60, with its lowest 45 atoms held, in a cell of 1.53 nm² by 22.5 Å, with a dipole correction. Its k-mesh is 2×2 shifted for structures and 3×3 shifted for energies, which are extrapolated from a Gaussian smearing of 0.2 eV. Each energy had a search for lower electronic states. rev-vdW-DF2's also tested for a magnet, and the other methods have spin only where it found one. Wavenumbers are with the slab held still, so by the reduced mass the stretch of a bond to one of its atoms is too low, by up to about half where that atom is much the lighter. Reactants and products are each at their lowest found, and apart, from runs that aren't among those timed here. Atoms count as bonded within 1.22 times the sum of their covalent radii plus 0.1 Å, and hollows of different stacking aren't told apart.", "search": "The learned potential PET-MAD began 18 scans and 40 guesses with the bonds half made, and refined the lowest, which it also tried at 24 other places. Another learned potential climbed from 32 copies of the lowest tops. DFT tried 2 of the lowest paths, and a lower one may exist. Moves between sites and conformers are taken to be faster than the step. One calculator jumped between all these structures, which is the likely cause of any warning on its trajectory's energy.", "known_errors": ["Against 15 barriers of small molecules on Ru, Rh, Ir and NiAl, derived from measurements (three are those of functionals that match molecular beams, one of them RPBE), the mean absolute error was 0.41 eV (46% of the mean size) in rev-vdW-DF2, 0.50 (55%) in r²SCAN+rVV10, 0.35 (39%) in optB88-vdW and 0.16 (18%) in RPBE. On average rev-vdW-DF2 put the 7 from the gas 0.56 eV (77%) too low, the 5 splittings on the surface 0.29 eV (31%) too low and the 3 recombinations 0.28 eV (22%) too high. In rev-vdW-DF2, 29 differences between them of over 0.2 eV (0.87 on average) were 58% off, and 86% had the right sign. So rev-vdW-DF2 missed our pass mark (0.2 eV and 25%, with differences under 50% off and 85% right in sign). RPBE met it. Trends between faces are barely tested. No measured case had a halogen, a precursor or a large ligand, or was on Mo or a silicide.", "No measured case had B, Si, P, a bare cluster or a C–C scission, and the error in an energy of formation grows with each atom.", "A random 162 steps were searched again on PET-MAD alone, about three times as hard and from another seed. In rev-vdW-DF2 its top was over 0.1 eV lower (about 14% of a typical barrier) in 24, and that much higher in 11. Only 10 of the lower ones were converged saddles that lead to the products, and those were at most 0.5 eV lower.", "As a test of the program alone, VASP made r²SCAN+rVV10 single points on the same structures for 1099 steps of smaller fragments without spin. Its barriers differed from our DFT code's by a mean 0.004 eV (0.6% of their mean size), and by at most 0.03."], "outcome": "The top is a saddle that was converged on DFT's forces, with a negative curvature along its mode. DFT relaxations from its two sides gave the structures before and after it. Those could stop at 0.05 eV/Å, so either may be a shelf and no true minimum.", "top_above_the_reactants_eV": {"rev-vdW-DF2": 1.3, "r²SCAN+rVV10": 1.43, "optB88-vdW": 1.33, "RPBE": 1.44, "range": "0.14 eV, 10% of their mean size (0.13 eV without RPBE)"}, "reaction_energy_eV": {"rev-vdW-DF2": -0.47, "r²SCAN+rVV10": -0.55, "optB88-vdW": -0.5, "RPBE": -0.35, "range": "0.20 eV, 43% of their mean size (0.08 eV without RPBE)", "signs": "agree"}, "rates": {"about": "By transition-state theory, at kT/h over the highest in free energy of the top and the two sides, with no tunnelling, diffusion or count of equivalent paths. Where two fragments meet, a constant is per site, and is to be multiplied by both coverages. The adsorbate's atoms vibrate harmonically on a rigid slab, with imaginary modes and those under 50 cm⁻¹ raised to that, which understates the entropy of what is loosely bound.", "°C": [200, 300, 400], "forward": {"rev-vdW-DF2_zero_point_change_to_the_top_eV": -0.05, "rev-vdW-DF2_prefactor_over_the_top_at_300_°C_per_s": "3.9e+12", "log10_rate_constant_per_s": {"rev-vdW-DF2": [-0.8, 1.5, 3.2], "r²SCAN+rVV10": [-2.1, 0.5, 2.3], "optB88-vdW": [-1.1, 1.3, 3.0], "RPBE": [-2.2, 0.4, 2.2], "range": [1.4, 1.1, 1.0], "range_without_RPBE": [1.3, 1.0, 0.9]}}, "backward": {"rev-vdW-DF2_zero_point_change_to_the_top_eV": -0.03, "rev-vdW-DF2_prefactor_over_the_top_at_300_°C_per_s": "9.6e+12", "log10_rate_constant_per_s": {"rev-vdW-DF2": [-5.6, -2.3, 0.0], "r²SCAN+rVV10": [-7.8, -4.2, -1.6], "optB88-vdW": [-6.2, -2.8, -0.4], "RPBE": [-5.8, -2.4, -0.1], "range": [2.2, 1.9, 1.6], "range_without_RPBE": [2.2, 1.9, 1.6]}}}, "in_rev-vdW-DF2": {"apart": {"CCCCC*": "C to 1 Nb and 2 Si (×2); C to 1 Nb and 1 Si; C to 2 Nb; C to 1 Nb", "C*": "C to 3 Nb and 3 Si", "CCCC*": "C to 1 Nb and 2 Si (×2); C to 1 Nb and 1 Si; C to 2 Nb"}, "along_the_path": {"before": {"eV_against_the_top_on_the_structures_mesh": -1.23, "parting_C4–C5_Å": 1.44, "bonded": "C to 1 Nb and 2 Si; C to 1 Nb and 1 Si (×2); C to 2 Nb; C to 2 Nb and 2 Si"}, "top": {"eV_against_the_top_on_the_structures_mesh": 0.0, "parting_C4–C5_Å": 2.23, "bonded": "C to 1 Nb and 2 Si; C to 1 Nb and 1 Si (×2); C to 2 Nb; C to 2 Nb and 2 Si"}, "after": {"eV_against_the_top_on_the_structures_mesh": -1.02, "parting_C4–C5_Å": 2.99, "bonded": "C to 1 Nb and 2 Si; C to 1 Nb and 1 Si (×2); C to 2 Nb and 1 Si; C to 2 Nb and 3 Si"}}, "at_the_top": {"bonds_to_the_slab_Å": {"C1–Si(s)": [1.89, 1.89], "C1–Nb(s)": [2.34], "C2–Si(s)": [1.85], "C2–Nb(s)": [2.32], "C3–Si(s)": [1.93], "C3–Nb(s)": [2.32], "C4–Nb(s)": [2.02, 2.36], "C5–Si(s)": [1.88, 1.95], "C5–Nb(s)": [2.17, 2.4]}, "own_bonds_Å": {"C1–C2": 1.44, "C2–C3": 1.46, "C3–C4": 1.39}, "bader_charge_e": -5.46, "bader_charges_e": {"C1": -1.49, "C2": -0.82, "C3": -0.73, "C4": -0.65, "C5": -1.76}, "work_function_eV": {"clean": 4.98, "with_it": 4.84}, "d_band_centre_of_the_bonded_atoms_when_clean_eV": 0.6, "largest_move_of_a_slab_atom_Å": 1.07, "wavenumbers_cm-1": "260i 334 379 414 417 451 500 553 609 631 677 850 1096 1207 1295", "structure_Å": "C1 0.00 0.00 0.29; C2 0.20 1.39 0.57; C3 1.54 1.95 0.40; C4 2.53 1.02 0.09; C5 4.07 2.41 -0.75; Nb(s) 0.89 1.02 -1.62; Si(s) -1.67 -0.30 -0.56; Si(s) 1.36 -1.24 -0.16; Si(s) -1.26 2.48 0.27; Si(s) 1.81 3.63 -0.51; Nb(s) 3.87 0.04 -1.06; Si(s) 3.37 2.07 -2.54; Nb(s) 4.11 4.45 -1.51; Si(s) 5.61 1.86 0.17"}}, "notes_on_the_results": {"doubts": ["The top moves an atom of the slab by 1.07 Å, so it doesn't simply lie on the face as that was cut."]}, "run_times": ["a search for a fragment's poses with the learned potential PET-MAD (92 atoms): 685 s on 16 vCPUs (AMD EPYC).", "a search for a step's saddles with the learned potential PET-MAD (92 atoms): 1,177 s on 16 vCPUs (AMD EPYC).", "rev-vdW-DF2 search for a saddle and its ends in our DFT code, with the learned potential PET-MAD choosing the steps, 2 runs (92 atoms): 503 to 1,222 s each on 16 vCPUs (Intel Xeon).", "rev-vdW-DF2 relaxation of a slab in our DFT code (87 atoms): 33 s on 16 vCPUs (AMD EPYC).", "rev-vdW-DF2 single point on a slab in our DFT code, with a search for lower electronic states, 3 runs (87 to 92 atoms): 16 to 180 s each on 16 vCPUs (AMD EPYC).", "r²SCAN+rVV10 single point on a slab in our DFT code, with a search for lower electronic states, 2 runs (87 to 92 atoms): 126 to 146 s each on 16 vCPUs (AMD EPYC).", "optB88-vdW single point on a slab in our DFT code, with a search for lower electronic states, 2 runs (87 to 92 atoms): 36 to 89 s each on 16 vCPUs (AMD EPYC, Intel Xeon).", "RPBE single point on a slab in our DFT code, with a search for lower electronic states, 2 runs (87 to 92 atoms): 31 to 126 s each on 16 vCPUs (AMD EPYC, Intel Xeon).", "searches for saddles and their ends with a learned potential, and not DFT (92 atoms): 36 s on one shared H100.", "rev-vdW-DF2 force constants of an adsorbate by finite differences in our DFT code (92 atoms): 649 s on 16 vCPUs (Intel Xeon)."]}